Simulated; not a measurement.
{"formula": "K3Dy3US8", "space_group": "R-3m", "property": "effective masses", "method": {"name": "r²SCAN+rVV10 without spin–orbit coupling or phonons, as the bare bands' conductivity masses, averaged over each edge's carriers at 300 K", "program": "Our DFT code and BoltzTraP2 26.3.1"}, "notes": ["A carrier's mass is the harmonic mean over directions.", "The distance to the next band is the least at one k-point, among the states within 0.1 eV of the edge.", "The masses are averaged over magnetic domains.", "Real 4f levels, which are left out, can lie within the gap, and then take the place of a band edge.", "The moments are held in their order, which a real crystal may have lost at 300 K. Another order, even of nearly the same energy, can halve or double a heavy mass.", "Values are capped at 50 mₑ. A heavier mass is only rough, and the interpolation's noise can make it far too light.", "In reality an actinide's 5f bands are much changed by spin–orbit coupling and by correlation, which are left out, so the figures for any edge that is made of them are only a rough guide.", "The remaining notes are on the crystal's structure and ground state.", "Dy is calculated as trivalent, with its 4f electrons held in the core, so their moment and levels are left out. Its PAW file is pslibrary's, regenerated with an added f projector that was set by agreement with VASP.", "A partly filled 5f shell has several states in r²SCAN, and a calculation can end in one that is up to 0.1 eV per atom above the lowest, with another gap and another ranking of the magnetic orders.", "The ground state's moments on uranium are the spins alone, without the orbital moments that spin–orbit coupling brings. The real moments on uranium, and their order, may be quite different, or they may vanish.", "r²SCAN puts the filled 5f levels of uranium too high and the empty ones too low, so the real gap may be much wider than r²SCAN's.", "r²SCAN+rVV10 can choose the wrong magnetic order, or give one to a crystal that really has none."], "caution": "Some of these results are doubtful; see the notes after them.", "structure": {"cell": {"a": 8.012, "c": 22.012}, "sites": [["K", "9d", 0.5, 0, 0.5], ["Dy", "9e", 0.5, 0, 0], ["U", "3a", 0, 0, 0], ["S", "6c", 0, 0, 0.2658], ["S", "18h", 0.1654, 0.8346, 0.0665]], "relaxed_in": "r²SCAN+rVV10", "starting_structure": "a calculated one from the Alexandria database"}, "values": {"electron_mass_mₑ": 11, "electron_masses_by_direction_mₑ": {"in the ab plane": 7.2, "along c": "over 50"}, "electron_density_of_states_mass_mₑ": 8.6, "effective_density_of_conduction_states_at_300_K_per_cm3": 6.3e+20, "distance_to_the_next_conduction_band_of_its_spin_eV": 0.13, "hole_mass_mₑ": 22, "hole_masses_by_direction_mₑ": {"in the ab plane": 15, "along c": "over 50"}, "hole_density_of_states_mass_mₑ": 11, "effective_density_of_valence_states_at_300_K_per_cm3": 8.6e+20, "distance_to_the_next_valence_band_of_its_spin_eV": 0.05}, "ground_state": {"method": "r²SCAN+rVV10", "program": "our DFT code", "energy_above_hull_meV_per_atom": 16, "magnetic_order_without_4f_moments": "antiferromagnetic"}, "notes_on_the_results": {"notes": ["Electrons: 7.17 mₑ in the ab plane and 2300 along c, with a harmonic mean of 10.7. Their density-of-states mass, with all bands and valleys, is 8.58 mₑ. At the edge's own wavevector, the next band of its spin lies 0.27 eV higher. Among the states within 0.1 eV of the edge, that vertical distance falls to about 0.13 eV.", "Holes: 15.0 mₑ in the ab plane and 250 along c, with a harmonic mean of 21.8. Their density-of-states mass, with all bands and valleys, is 10.5 mₑ. At the edge's own wavevector, the next band of its spin lies 0.05 eV lower. Among the states within 0.1 eV of the edge, that vertical distance is no smaller.", "HSE06 puts a band edge in another valley, so the masses may differ from these.", "The gap of these bands, 0.91 eV, is well under HSE06's, 2.74, so their edges may be other states than the real ones, or have other shapes.", "The magnetic cell is twice as large as the crystal's primitive cell. That folds the bands, so the next band can be the same one, brought from another wavevector.", "The remaining notes are on the crystal's structure and ground state.", "A distortion to a lower symmetry strains the crystal by up to 0.2%, which is averaged out in the structure that is given."], "on_the_method": {"known_error": "We have no test on magnets or on bands as narrow as its electrons' and holes', whose masses depend strongly on the functional, and whose real carriers often hop as small polarons."}}, "run_times": {"this_property": ["Our DFT code, r²SCAN+rVV10 single point with band energies, 4 runs (30 atoms, 60 k-points, spin-polarised): from 2.8 min (bands at 38 k-points) to 6.7 min (bands at 320 k-points) on 16 vCPUs (Intel Xeon), summing to 19 min.", "BoltzTraP2, band interpolation and Boltzmann transport (30 atoms, 12 bands, 259 irreducible k-points): 4 s on 4 vCPUs (AMD EPYC).", "Together these used 5.2 vCPU-hours."]}}